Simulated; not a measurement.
{"formula": "Na3Mg2F7", "space_group": "I4/mmm", "property": "relaxed structure and formation energy", "method": {"name": "r²SCAN", "program": "dft", "known_error": "On oxides and halides in our tests, it missed measured formation enthalpies by 0.07 eV per atom and volumes by 1% on average. Its competing phases and elements may have used any of our builds. Put on one zero, their energies agreed within 0.13 meV per atom in nine of ten, but about one magnetic run in fifty ended in another state."}, "notes": ["A learned potential took the relaxation's first steps, and DFT finished it. No distortion of lower symmetry was looked for, except any that an order of spins or orbitals brings, so the crystal may be unstable against one.", "The hull is built from a list of measured and predicted phases of these elements, in the same method. Most of those were relaxed by a learned potential and then loosely by DFT, which in a few left the potential's cell as it was.", "A label such as Na1 counts that element's sites, in the structure's order.", "The formation energy is relative to bcc Na, hcp Mg and F₂ molecules.", "Our list of phases has no other structure of this formula, so none was compared.", "The gap of a halide in r²SCAN is typically 25 to 35% too narrow, by our tests."], "structure": {"cell": {"a": 3.869, "c": 19.412}, "sites": [["Na", "2a", 0, 0, 0], ["Na", "4e", 0, 0, 0.1867], ["Mg", "4e", 0, 0, 0.3989], ["F", "2b", 0, 0, 0.5], ["F", "4e", 0, 0, 0.2988], ["F", "8g", 0, 0.5, 0.0992]], "relaxed_in": "r²SCAN", "before_relaxation": {"source": "a calculated one from the Alexandria database", "space_group": "I4/mmm", "cell": {"a": 3.936, "c": 19.717}, "sites": [["Na", "2a", 0, 0, 0], ["Na", "4e", 0, 0, 0.1875], ["Mg", "4e", 0, 0, 0.3988], ["F", "2b", 0, 0, 0.5], ["F", "4e", 0, 0, 0.299], ["F", "8g", 0, 0.5, 0.0992]]}}, "values": {"formation_energy_eV_per_atom": -3.366, "energy_above_hull_meV_per_atom": 54, "cohesive_energy_eV_per_atom": 4.43, "band_gap_eV": 6.92, "gap_is_direct": false, "least_direct_gap_eV": 7.08, "density_g_per_cm3": 2.86, "volume_Å3_per_atom": 12.11, "magnetic_order": "none", "dimensions_of_bonding": 3, "is_polar": false, "nearest_neighbours_Å": {"Mg–F": 1.93, "Na–F": 2.18}, "neighbours": {"Na1": "12 F (8 at 2.73 and 4 at 2.74 Å) [NaF₁₂ cuboctahedron]", "Na2": "9 F (1 at 2.18, 4 at 2.57 and 4 at 2.75 Å)", "Mg": "6 F (4 at 1.93, 1 at 1.94 and 1 at 1.96 Å) [MgF₆ octahedron]", "F1": "2 Mg at 1.96 Å (180° apart) and 4 Na at 2.74 Å", "F2": "1 Mg at 1.94 Å and 5 Na (1 at 2.18 and 4 at 2.75 Å)", "F3": "2 Mg at 1.93 Å (178° apart) and 4 Na (2 at 2.57 and 2 at 2.73 Å)"}, "shortest_distances_of_other_pairs_Å": {"Na–Mg": 3.2, "Na–Na": 3.62, "Mg–Mg": 3.87}, "lowest_mixture_of_other_formulas": [{"formula": "NaMgF3", "space_group": "Pnma", "share_of_atoms": 0.833, "formation_energy_eV_per_atom": -3.513, "structure_is_from": "the Materials Project"}, {"formula": "NaF", "space_group": "Fm-3m", "share_of_atoms": 0.167, "formation_energy_eV_per_atom": -2.951, "structure_is_from": "the Materials Project"}], "energy_above_that_mixture_meV_per_atom": 54}, "notes_on_the_results": {"notes": ["Through its 12 F, Na1 shares faces with 6 Na and 8 Mg, and corners with 12 Na. Through its 9 F, Na2 shares faces with 5 Na and 4 Mg, edges with 4 Na, and corners with 8 Na and 1 Mg. Through its 6 F, Mg shares faces with 8 Na, and corners with 1 Na and 5 Mg (Mg–F–Mg 178 to 180°).", "The relaxed crystal is itself among the listed phases, one from Alexandria.", "No moments survive from a start with parallel spins.", "The band gap is indirect, from the zone-boundary point k = (0.5, 0.5, 0) to Γ. The least direct gap lies at Γ. Here k is in the reciprocal axes of the conventional cell."]}, "run_times": {"relaxation_and_ground_state": ["The learned potential PET-MAD, first guess at the structure, which DFT may not use (12 atoms): 9 s on 4 vCPUs (Intel Xeon).", "r²SCAN single point, 2 runs (12 atoms): 8 s (72 k-points, spin-polarised) and 10 s (256 k-points) on 4 vCPUs.", "r²SCAN relaxation (12 atoms, 72 k-points, 5 steps): 6 s on 4 vCPUs (AMD EPYC 9R45).", "r²SCAN single point with band energies, 2 runs (12 atoms, 72 k-points): 5 s (bands at 7 k-points) and 9 s (bands at 60 k-points) on 4 vCPUs (Intel Xeon).", "Together these used 3.1 vCPU-minutes."]}}